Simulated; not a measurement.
{"formula": "BaPdZnSb2", "space_group": "P4/nmm", "property": "optical response and colour of a metal", "method": {"name": "r²SCAN+rVV10", "program": "dft", "known_error": "In our tests on 21 metals, its reflectance near 633 nm missed the measured one by 4 percentage points in the median, but by 19 to 28 in copper, TiN and AuAl₂, and in an earlier test by 38 in VN."}, "notes": ["The spectrum is that of independent particles, without local fields or spin–orbit coupling. The free electrons' damping isn't calculated, but taken as 0.1 eV. The transitions between bands are smeared by 0.1 eV, and their lifetimes, which would smooth peaks and dips, are left out.", "A reflectance is a flat surface's at normal incidence, and the colour is that of its mirror reflection in daylight. They and ε are means over polarisations. The film is free-standing and has that mean ε, and the sunlight is AM1.5G. The sphere is far smaller than the wavelength, and a value for a range is a mean over photon energy. The dip is the lowest clear local minimum from 390 to 750 nm, and its place is only rough.", "The lowest plasmon is taken as the first energy at which ε₁ rises through zero with an ε₂ under 2, or under 5 if that zero is sharp. The strongest peak of energy loss can lie far higher. Over 8 eV ε₁ often grazes zero, so the plasmon can be many eV wide, and another zero could have counted. Its energy hasn't been tested against measurement."], "structure": {"origin_choice": 2, "cell": {"a": 4.784, "c": 10.863}, "sites": [["Ba", "2c", 0.25, 0.25, 0.2527], ["Pd", "2c", 0.25, 0.25, 0.6191], ["Zn", "2a", 0.75, 0.25, 0], ["Sb", "2b", 0.75, 0.25, 0.5], ["Sb", "2c", 0.25, 0.25, 0.8698]], "relaxed_in": "r²SCAN+rVV10", "starting_structure": "a calculated one from the Open Quantum Materials Database"}, "values": {"unscreened_plasma_energy_of_free_electrons_eV": 3.05, "least_unscreened_plasma_energy_over_polarisations_eV": 1.94, "polarisation_of_plasmon_and_onset": "across c", "lowest_plasmon_eV": 11.69, "interband_onset_eV": null, "reflectance_percent": {"450 nm": 46, "550 nm": 38, "633 nm": 42, "650 nm": 44}, "permittivity_at_633_nm": {"ε1": 3.9, "ε2": 11}, "dip_in_reflectance": {"wavelength_nm": 550, "reflectance_percent": 38}, "interband_ε2": {"0.5 eV": 58, "0.75 eV": 30, "1 eV": 20, "1.25 eV": 16, "1.5 eV": 11, "2 eV": 11, "3 eV": 17, "5 eV": 8.4}, "colour_CIELAB": {"L*": 69, "a*": 6, "b*": -7, "C*": 9}, "sunlight_absorbed_by_an_opaque_piece_percent": 49, "daylight_through_a_10_nm_film_percent": 37, "width_of_hyperbolic_range_eV": 0.0, "absorption_of_a_small_sphere_in_water_um2_per_um3": {"400 to 700 nm": 15, "700 to 1350 nm": 7.3}, "mean_interband_ε2_from_800_to_2500_nm": 24}, "ground_state": {"method": "r²SCAN+rVV10", "program": "dft", "energy_above_hull_meV_per_atom": 14, "magnetic_order": "none"}, "notes_on_the_results": {"notes": ["The free electrons' plasma energy is 3.05 eV (3.5 across c and 1.9 along c). The plasmon is given for light polarised across c, where the crystal conducts best. That polarisation's ε₁ first rises through zero at 2.00 eV, but with an ε₂ of 9.5 that is too damped to count as a plasmon. The lowest zero that is sharp, or has little loss, is the plasmon at 11.69 eV.", "Up to 8 eV, the mean ε₂ of the transitions between bands has a local peak of 17 at 2.9 eV. For light polarised across c, the ε₂ of the transitions between bands is already over 1 at 0.3 eV, the lowest energy that is looked at, so no onset is given. A clear window, in which it stays under 1 just above the plasmon, is looked for only where the plasmon lies under 5 eV.", "At 633 nm, by axis, ε is −0.44 + 9.7i across c and 13 + 13i along c.", "Between 0.5 and 5 eV, a small sphere of it in water absorbs with its most prominent peak at 2.05 eV, where its cross-section for each volume is 15 μm² per μm³ and ε is 0.59 + 9.4i for the polarisation that absorbs most. By 5 eV that cross-section has risen further, to 59. The sphere's plasmon needs ε₁ near −3.5 and a small ε₂.", "From 0.44 eV to 1.99 eV, ε₁ is negative for one polarisation and positive for another, and that is the widest of several such stretches. But to count as hyperbolic it has to be larger in size than ε₂ in both, and no such range is 0.05 eV wide. Within that stretch it comes nearest at 1.00 eV, where ε is −24 + 25i across c and 13 + 13i along c."]}, "run_times": {"this_property": ["r²SCAN+rVV10 single point with independent-particle optics (10 atoms, 256 k-points, 128-point k-mesh for the optics, 160 bands, k·p interpolation between the k-points): 2.2 min on 4 vCPUs (AMD EPYC)."]}}